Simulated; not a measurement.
{"formula": "HgSe", "space_group": "F-43m", "property": "phonon spectrum", "method": {"name": "harmonic phonons by finite displacements in r²SCAN+rVV10", "program": "The DFT code for the forces and phonopy 4.13 for the interpolation, with our own scripts for the force constants and sums", "known_error": "In our tests on crystals that r²SCAN makes metals without moments, the entropy at 298 K was typically 2% from the measured one and at worst 13% too low (13 crystals), the highest optical frequency at Γ, without any longitudinal shift, typically 4% and at worst 14% (14), and the zone's boundary wasn't tested."}, "notes": ["The force constants are from frozen waves at 6 distinct wavevectors, on a superlattice that is at least 12 Å across. The softest waves were calculated again with more k-points.", "The electrons are smeared by 0.15 eV, which weakens any anomaly that comes from the Fermi surface.", "The sums over the modes are given whether or not the crystal survives to each temperature, and leave out anharmonicity, thermal expansion and the electrons' part.", "The k-points can move a metal's low modes far: in our tests a denser mesh raised one by half in one metal, and made a large imaginary one real in another.", "An instability that the Fermi surface causes between the calculated wavevectors could be missed, as could a weak one to a uniform strain.", "The Debye temperature is that of a Debye spectrum with the same mean frequency, and can lie far from the usual one, which rests on the sound waves.", "The dispersion's lines are in the reciprocal axes of the conventional cell, and run from Γ up to the wave that doubles the primitive cell. A point with * is interpolated, which is least sure for the lowest branches, and can make a real mode imaginary.", "The values leave out spin–orbit coupling.", "The remaining notes are on the crystal's structure and ground state.", "A real form can lie above another if it is made at high pressure or temperature. DFT can also misrank two forms, as r²SCAN puts rutile above anatase, and hcp Co above bcc."], "caution": "Some of these results are doubtful; see the notes after them.", "values": {"has_imaginary_modes": null, "highest_frequency_cm-1": 181, "optical_frequencies_at_gamma_cm-1": [121, 121, 121], "frequencies_at_zone_boundary_cm-1": {"X": [3, 3, 97, 168, 168, 170], "L": [16, 16, 85, 147, 147, 180]}, "dispersion_cm-1": {"(ζ, 0, 0)": {"ζ = 0": [0, 0, 0, 121, 121, 121], "ζ = 1/4*": [16, 16, 40, 131, 131, 140], "ζ = 1/2": [20, 20, 68, 150, 150, 168], "ζ = 3/4*": [13, 13, 87, 163, 163, 174], "ζ = 1": [3, 3, 97, 168, 168, 170]}, "(ζ, ζ, 0)": {"ζ = 0": [0, 0, 0, 121, 121, 121], "ζ = 1/4*": [25, 25, 48, 136, 139, 152], "ζ = 1/2": [18, 28, 80, 149, 161, 177], "ζ = 3/4*": [16, 17, 92, 162, 165, 180], "ζ = 1": [3, 3, 97, 168, 168, 170]}, "(ζ, ζ, ζ)": {"ζ = 0": [0, 0, 0, 121, 121, 121], "ζ = 1/8*": [18, 18, 32, 128, 128, 136], "ζ = 1/4*": [25, 25, 58, 140, 140, 161], "ζ = 3/8*": [21, 21, 78, 146, 146, 176], "ζ = 1/2": [16, 16, 85, 147, 147, 180]}}, "density_of_states": {"bin_width_cm-1": 10, "percent_of_modes": [1, 14, 18, 0, 0, 1, 1, 3, 8, 2, 0, 0, 1, 2, 8, 13, 13, 10, 4]}, "mean_frequency_cm-1": 101, "mean_frequency_by_element_cm-1": {"Hg": 56, "Se": 145}, "debye_temperature_of_the_mean_frequency_K": 193, "widest_gap_cm-1": 24, "branch_groups": [{"branches": 3, "range_cm-1": [0, 97], "kinetic_energy_percent": {"Hg": 87, "Se": 13}}, {"branches": 3, "range_cm-1": [121, 181], "kinetic_energy_percent": {"Se": 87, "Hg": 13}}], "zero_point_energy_meV_per_atom": 18.7, "vibrational_free_energy_meV_per_atom": {"50 K": 15, "100 K": 4, "200 K": -33, "298 K": -82, "600 K": -274, "1000 K": -590}, "vibrational_entropy_J_per_K_mol_atoms": {"50 K": 15.5, "100 K": 27.2, "200 K": 42.5, "298 K": 52.1, "600 K": 69.2, "1000 K": 81.9}, "isochoric_heat_capacity_J_per_K_mol_atoms": {"50 K": 13.5, "100 K": 20.1, "200 K": 23.5, "298 K": 24.3, "600 K": 24.8, "1000 K": 24.9}, "isochoric_specific_heat_at_298_K_J_per_g_K": 0.174, "mean_on_site_force_constant_N_per_m": {"Hg": 65, "Se": 108}, "rms_displacement_along_one_axis_at_298_K_Å": null, "rms_displacement_along_one_axis_at_0_K_Å": null}, "measured": ["The measured standard entropy is 49.2 ± 1.5 J/(K·mol of atoms), at 298.15 K (quoted by Berner, TM-44-14-07, 2014).", "The measured highest Raman-active phonon that isn't an LO mode is 133 cm⁻¹, at 90 K, by Raman scattering, on a single crystal (quoted by Cardona et al., arXiv:0908.2634, 2009).", "A measured entropy includes any share of the spins and of the conduction electrons, and what expansion adds, which a value at a fixed volume leaves out.", "A measured frequency includes anharmonicity, which a harmonic one leaves out, and a mode that the measurement doesn't see can lie higher.", "Measured: Debye temperature 151 K (from elastic constants, 10 MHz pulse-echo elastic constants).", "Measured: Debye temperature 151 K.", "Measured: Debye temperature 153 K (sphalerite, 0 K).", "Measured: heat capacity 50.4 J/(mol K) (300 K).", "Measured: heat capacity 49.79 J/(mol K) (zinc blende, 300 K).", "Measured: heat capacity 24.9 J/(K·mol of atoms) (300 K).", "Measured: highest zone-centre phonon 132 cm⁻¹ (far-infrared reflectivity).", "Measured: highest zone-centre phonon 133 cm⁻¹ (90 K, Raman scattering).", "Measured: standard entropy 103.3 J/(mol K), or 51.65 J/(K·mol of atoms) (α, 298.15 K, second-law value from vapour pressure).", "Measured: standard entropy 24.1 cal/(mol K) (298 K).", "Measured: standard entropy 103.3 J/(mol K) (α, 298.15 K, second-law value from vapour pressure)."], "structure": {"cell": {"a": 6.145}, "sites": [["Hg", "4a", 0, 0, 0], ["Se", "4c", 0.25, 0.25, 0.25]], "relaxed_in": "r²SCAN+rVV10", "starting_structure": "a measured one from the Crystallography Open Database"}, "ground_state": {"method": "r²SCAN+rVV10", "program": "dft", "energy_above_hull_meV_per_atom": 24, "magnetic_order": "none"}, "notes_on_the_results": {"notes": ["The mode of 3 cm⁻¹ at X is within the calculation's noise of zero, and so might be imaginary.", "The zone's boundary is listed only where a wave doubles the cell. The softest mode there has 86% of its kinetic energy on Hg and 14% on Se, and moves the atoms mostly across the wavevector. Hg moves furthest.", "A mode at Γ or on the zone's boundary is too soft, beside the calculation's noise, to be sure of its frequency or that it's real, so the displacements are unsettled and may be far off, and the sums at 50 to 200 K are less sure than the rest.", "It's calculated as a metal, without LO–TO splitting, so if the real crystal has a gap, the top of each band of modes may be too low.", "The remaining notes are on the crystal's structure and ground state.", "The crystal lies 24 meV per atom above another structure of this formula, one from the Materials Project in space group P3_221.", "The ground state's bands, in r²SCAN+rVV10, touch or overlap only slightly, and that functional can close a real gap."]}, "run_times": {"this_property": ["r²SCAN+rVV10 single point, 2 runs (2 atoms): 13 s (16×16×16 k-mesh) and 21 s (24×24×24 k-mesh) on 4 vCPUs (AMD EPYC).", "r²SCAN+rVV10 single point, 12 runs: from 19 s (2 atoms, 16×16×16 k-mesh) to 81 s (4 atoms, 6,912 k-points) on 16 vCPUs (AMD EPYC), summing to 10 min.", "phonopy, phonon spectrum and thermal properties from given force constants (2 atoms): 2 s on 4 vCPUs (AMD EPYC).", "phonopy, phonon density of states from given force constants (2 atoms): 2 s on 4 vCPUs (AMD EPYC).", "phonopy, phonon dispersion from given force constants (2 atoms): 2 s on 4 vCPUs (AMD EPYC).", "Together these used 2.8 vCPU-hours."]}}